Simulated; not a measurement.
{"formula": "Au2In2Se3S", "space_group": "C2", "property": "infrared spectrum", "method": {"name": "r²SCAN+rVV10, from the harmonic vibrations at Γ and the Born charges, with the response to a field in r²SCAN", "program": "dft", "known_error": "In our tests of r²SCAN on 200 measured infrared and Raman lines of 41 crystals, half of the frequencies were within 1.6% and nine in ten within 7%, soft ones worst, but no intensity was compared with a measurement."}, "notes": ["By symmetry, the optical modes are 10A + 11B, seen in both Raman and infrared spectra.", "Only a few kinds of bond are examined in naming a mode's motion, so it may also stretch others.", "The lines are at their harmonic, transverse frequencies. Stability away from Γ wasn't calculated. Intensities are areas, averaged over directions and for a mole of the formula as it's written. A relative one has the largest as 100. Brackets give the direction of the field that is absorbed. Only the main shares of the kinetic energy are given.", "The values leave out spin–orbit coupling.", "The remaining notes are on the crystal's structure and ground state.", "The gap in r²SCAN+rVV10 is typically 20 to 30% too narrow, by our tests.", "With spin–orbit coupling a gap in r²SCAN+rVV10 is usually too narrow, so it needn't be nearer the real one than the gap without."], "caution": "The crystal's structure or ground state is in some doubt; see the notes after the results.", "structure": {"cell": {"a": 12.524, "b": 6.088, "c": 6.197, "beta": 118.8}, "sites": [["Au", "4c", 0.1295, 0, 0.6977], ["In", "4c", 0.1294, 0.489, 0.3454], ["Se", "2a", 0, 0.2223, 0], ["Se", "4c", 0.269, 0.3067, 0.778], ["S", "2b", 0, 0.7012, 0.5]], "relaxed_in": "r²SCAN+rVV10", "starting_structure": "a calculated one from the Open Quantum Materials Database"}, "values": {"infrared_active_lines": 21, "strongest_line_cm-1": 307, "its_intensity_km_per_mol": 234, "total_intensity_km_per_mol": 1223, "highest_polar_longitudinal_frequency_cm-1": 343, "lines": [{"frequency_cm-1": 45, "symmetry": "A (∥ b)", "relative_intensity": 0, "raman_active": true, "kinetic_energy": "Au 96%"}, {"frequency_cm-1": 46, "symmetry": "B (⊥ b)", "relative_intensity": 13, "raman_active": true, "kinetic_energy": "Au 42%, In 32%, Se 22%"}, {"frequency_cm-1": 50, "symmetry": "B (⊥ b)", "relative_intensity": 0, "raman_active": true, "kinetic_energy": "Au 82%"}, {"frequency_cm-1": 57, "symmetry": "B (⊥ b)", "relative_intensity": 11, "raman_active": true, "kinetic_energy": "In 51%, Au 38%"}, {"frequency_cm-1": 63, "symmetry": "A (∥ b)", "relative_intensity": 0, "raman_active": true, "kinetic_energy": "Au 61%, In 21%, Se 15%"}, {"frequency_cm-1": 65, "symmetry": "A (∥ b)", "relative_intensity": 0, "raman_active": true, "kinetic_energy": "Au 48%, In 30%, Se 21%"}, {"frequency_cm-1": 71, "symmetry": "B (⊥ b)", "relative_intensity": 20, "raman_active": true, "kinetic_energy": "Se 88%"}, {"frequency_cm-1": 76, "symmetry": "B (⊥ b)", "relative_intensity": 2, "raman_active": true, "kinetic_energy": "In 47%, Se 37%, Au 16%"}, {"frequency_cm-1": 90, "symmetry": "A (∥ b)", "relative_intensity": 1, "raman_active": true, "kinetic_energy": "In 54%, Se 42%"}, {"frequency_cm-1": 102, "symmetry": "A (∥ b)", "relative_intensity": 7, "raman_active": true, "kinetic_energy": "In 65%, Se 21%"}, {"frequency_cm-1": 159, "symmetry": "A (∥ b)", "relative_intensity": 6, "raman_active": true, "kinetic_energy": "Se 86%"}, {"frequency_cm-1": 172, "symmetry": "B (⊥ b)", "relative_intensity": 40, "raman_active": true, "kinetic_energy": "Se 86%"}, {"frequency_cm-1": 190, "symmetry": "B (⊥ b)", "relative_intensity": 38, "raman_active": true, "kinetic_energy": "Se 59%, In 35%"}, {"frequency_cm-1": 191, "symmetry": "A (∥ b)", "relative_intensity": 61, "raman_active": true, "kinetic_energy": "Se 63%, In 32%"}, {"frequency_cm-1": 212, "symmetry": "B (⊥ b)", "relative_intensity": 44, "raman_active": true, "kinetic_energy": "Se 65%, In 20%"}, {"frequency_cm-1": 216, "symmetry": "A (∥ b)", "relative_intensity": 11, "raman_active": true, "kinetic_energy": "Se 70%, Au 18%", "motion": "stretches Au–Se"}, {"frequency_cm-1": 222, "symmetry": "A (∥ b)", "relative_intensity": 29, "raman_active": true, "kinetic_energy": "Se 53%, In 45%"}, {"frequency_cm-1": 223, "symmetry": "B (⊥ b)", "relative_intensity": 64, "raman_active": true, "kinetic_energy": "Se 54%, In 27%, S 18%"}, {"frequency_cm-1": 248, "symmetry": "B (⊥ b)", "relative_intensity": 26, "raman_active": true, "kinetic_energy": "S 59%, Se 19%, Au 18%"}, {"frequency_cm-1": 307, "symmetry": "B (⊥ b)", "relative_intensity": 100, "raman_active": true, "kinetic_energy": "S 92%"}, {"frequency_cm-1": 337, "symmetry": "A (∥ b)", "relative_intensity": 48, "raman_active": true, "kinetic_energy": "S 91%", "motion": "stretches Au–S"}]}, "ground_state": {"method": "r²SCAN+rVV10", "program": "dft", "energy_above_hull_meV_per_atom": 67, "magnetic_order": "none"}, "notes_on_the_results": {"notes": ["The Born charges, as means over directions and each element's atoms, are 0.53 for Au, 2.99 for In, −1.70 for Se and −1.96 for S. A line's dipole needn't follow from the mean Born charges, since their principal values run from 0.13 to 0.99 for Au, from −2.80 to −0.94 for Se and from −2.70 to −1.28 for S.", "The remaining notes are on the crystal's structure and ground state.", "The crystal's relaxation moved far from the starting structure."]}, "run_times": {"this_property": ["r²SCAN+rVV10 finite-difference Γ-point phonons with their ground state (8 atoms, 72 k-points): 43 s on 16 vCPUs (AMD EPYC).", "r²SCAN DFPT permittivity and Born charges with their ground state (8 atoms, 72 k-points, further k-points of its own for the field's response): 70 s on 16 vCPUs (Intel Xeon).", "Together these used 30 vCPU-minutes."]}}